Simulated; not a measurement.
{"formula": "CaPaCl6", "space_group": "R-3", "property": "Bader charges", "method": {"name": "r²SCAN+rVV10, with Bader's analysis of the density", "program": "our DFT code", "known_error": "In our tests on over 100 crystals, our DFT code's and VASP's mean charges of an element differed by 0.01 e in the median, and by about 0.3 e at most, in perchlorates, where our DFT code's match a calculation with all the electrons."}, "notes": ["A Bader charge is not an oxidation state: in a salt it's usually smaller, and in an alloy it also counts how the atoms share the space.", "Our own script averages the atoms' charges, and gives any maximum of the density on a bond between two like atoms of a non-metal or metalloid to those atoms.", "The values leave out spin–orbit coupling.", "The remaining notes are on the crystal's structure and ground state.", "Few compounds of Pa have been made, so a missing competing phase is likelier than usual.", "A partly filled 5f shell has several states in r²SCAN, and a calculation can end in one that is up to 0.1 eV per atom above the lowest, with another gap and another ranking of the magnetic orders.", "r²SCAN puts the filled 5f levels of protactinium too high and the empty ones too low, so the real gap may be much wider than r²SCAN's, as it was by 1.5 to 2 eV in our tests of three dioxides.", "With spin–orbit coupling a gap in r²SCAN+rVV10 is usually too narrow, so it needn't be nearer the real one than the gap without.", "r²SCAN+rVV10 can choose the wrong magnetic order, or give one to a crystal that really has none."], "caution": "The crystal's structure or ground state is in some doubt; see the notes after the results.", "structure": {"cell": {"a": 6.545, "c": 18.582}, "sites": [["Ca", "3a", 0, 0, 0], ["Pa", "3b", 0, 0, 0.5], ["Cl", "18f", 0.0077, 0.3309, 0.2491]], "relaxed_in": "r²SCAN+rVV10", "starting_structure": "a calculated one from the Alexandria database"}, "values": {"mean_charges_e": {"Ca": 1.62, "Pa": 2.52, "Cl": -0.69}, "mean_basin_volumes_Å3": {"Ca": 13.3, "Pa": 19.6, "Cl": 32.7}}, "ground_state": {"method": "r²SCAN+rVV10", "program": "our DFT code", "energy_above_hull_meV_per_atom": 23, "magnetic_order": "ferromagnetic", "kind_of_order_is_decided_in_this_method": false}, "notes_on_the_results": {"notes": ["The remaining notes are on the crystal's structure and ground state.", "The ground state's moments on protactinium are the spins alone, without the orbital moments that spin–orbit coupling brings. The real moments on protactinium, and their order, may be quite different, or they may vanish.", "The magnetic order is undecided, since the lowest states are too close to rank with confidence.", "The gap depends on the order: in r²SCAN+rVV10 and on the same k-points, another state, with opposed spins and no net moment, has a gap that is 0.05 eV wider."]}, "run_times": {"this_property": ["Our DFT code, r²SCAN+rVV10 single point with Bader charges (8 atoms, 196 k-points, spin-polarised): 31 s on 16 vCPUs (Intel Xeon)."]}}